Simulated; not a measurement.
{"formula": "BaRhAl4", "space_group": "Pmma", "property": "relaxed structure and formation energy", "method": {"name": "r²SCAN", "program": "dft", "known_error": "On alloys and other crystals with few anions or none in our tests, it missed measured formation enthalpies by 0.05 eV per atom and volumes by 1.5% on average. Its competing phases and elements may have used one too. Put on one zero, their energies agreed within 0.13 meV per atom in nine of ten, but about one magnetic run in fifty ended in another state."}, "notes": ["A learned potential took the relaxation's first steps, and DFT finished it. No distortion of lower symmetry was looked for, except any that an order of spins or orbitals brings, so the crystal may be unstable against one.", "The hull is built from a list of measured and predicted phases of these elements, in the same method. Most of those were relaxed by a learned potential and then loosely by DFT, which in a few left the potential's cell as it was.", "In our tests the cohesive energies of 22 transition metals missed by 0.4 eV per atom on average, and a compound carries its elements' errors in proportion.", "The states at the Fermi level are averaged over about 0.1 eV.", "A label such as Al1 counts that element's sites, in the structure's order.", "The formation energy is relative to bcc Ba, fcc Rh and fcc Al.", "Our list of phases has no other structure of this formula, so none was compared."], "values": {"formation_energy_eV_per_atom": -0.584, "energy_above_hull_meV_per_atom": 14, "cohesive_energy_eV_per_atom": 4.23, "band_gap_eV": 0.0, "states_at_fermi_level_per_eV_per_atom": 0.32, "unenhanced_sommerfeld_coefficient_mJ_per_K2_per_mol_of_atoms": 0.77, "density_g_per_cm3": 4.46, "volume_Å3_per_atom": 21.58, "magnetic_order": "none", "dimensions_of_bonding": 3, "is_polar": false, "nearest_neighbours_Å": {"Rh–Al": 2.36, "Ba–Rh": 3.39}, "neighbours": {"Ba": "1 Rh at 3.39 Å, 12 Al at 3.43 to 3.76 Å and 4 Ba (2 at 4.15 and 2 at 4.24 Å)", "Rh": "8 Al (2 at 2.36, 4 at 2.59 and 2 at 2.70 Å) and 1 Ba at 3.39 Å", "Al1": "2 Rh at 2.36 Å (180° apart), 8 Al (4 at 2.87 and 4 at 2.91 Å) and 2 Ba at 3.76 Å", "Al2": "2 Rh at 2.70 Å, 8 Al (2 at 2.76, 4 at 2.91 and 2 at 2.94 Å) and 2 Ba at 3.43 Å", "Al3": "2 Rh at 2.59 Å, 5 Al at 2.76 to 2.94 Å and 4 Ba (2 at 3.53 and 2 at 3.73 Å)"}, "lowest_mixture_of_other_formulas": [{"formula": "BaRh2Al9", "space_group": "P6/mmm", "share_of_atoms": 0.564, "formation_energy_eV_per_atom": -0.606, "structure_is_from": "OQMD"}, {"formula": "Ba7Al10", "space_group": "R-3m", "share_of_atoms": 0.291, "formation_energy_eV_per_atom": -0.299, "structure_is_from": "the Materials Project"}, {"formula": "RhAl", "space_group": "Pm-3m", "share_of_atoms": 0.145, "formation_energy_eV_per_atom": -1.167, "structure_is_from": "the Materials Project"}], "energy_above_that_mixture_meV_per_atom": 14}, "structure": {"cell": {"a": 7.948, "b": 4.148, "c": 7.856}, "sites": [["Ba", "2e", 0.25, 0, 0.4061], ["Rh", "2e", 0.25, 0, 0.8374], ["Al", "2a", 0, 0, 0], ["Al", "2f", 0.25, 0.5, 0.0577], ["Al", "4j", 0.0707, 0.5, 0.757]], "relaxed_in": "r²SCAN", "before_relaxation": {"source": "a calculated one from the Alexandria database", "space_group": "Pmma", "cell": {"a": 7.905, "b": 4.197, "c": 7.823}, "sites": [["Ba", "2e", 0.25, 0, 0.3992], ["Rh", "2e", 0.25, 0, 0.8322], ["Al", "2a", 0, 0, 0], ["Al", "2f", 0.25, 0.5, 0.0537], ["Al", "4j", 0.0714, 0.5, 0.7453]]}}, "notes_on_the_results": {"notes": ["The relaxed crystal is itself among the listed phases, one from Alexandria.", "No moments survive from a start with parallel spins."]}, "run_times": {"relaxation_and_ground_state": ["The learned potential PET-MAD, first guess at the structure, which DFT may not use (12 atoms): 12 s on 4 vCPUs (AMD EPYC).", "r²SCAN single point, 3 runs (12 atoms): from 15 s (144 k-points, light settings) to 23 s (144 k-points, spin-polarised, light settings) on 4 vCPUs (AMD EPYC), summing to 54 s.", "r²SCAN single point (12 atoms, 350 k-points): 9 s on 16 vCPUs (AMD EPYC).", "r²SCAN relaxation, 2 runs (12 atoms): 13 s (160 k-points, 6 steps) and 15 s (350 k-points, 4 steps) on 16 vCPUs (AMD EPYC).", "r²SCAN single point with band energies (12 atoms, 192 k-points, bands at 174 k-points): 16 s on 16 vCPUs (AMD EPYC).", "Together these used 19 vCPU-minutes."]}}